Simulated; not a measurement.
{"formula": "BaSrMgAsP", "space_group": "Cmc2_1", "property": "orbital make-up of the electronic states", "method": {"name": "r²SCAN+rVV10, with Löwdin's projections of the states", "program": "our DFT code", "known_error": "In our tests on 61 crystals, our DFT code and VASP agreed within 0.05 eV on a centre and 1 point on a share nine times in ten, but another choice of orbitals often changes a share by 10 to 60% of itself, and typically moves a centre by 0.1 eV, or by 0.3 for an early metal's d and 0.7 for a metal's p."}, "notes": ["Our DFT code projects the states on free atoms' orbitals, made orthogonal by Löwdin's method, and our own script averages over energy, so counts and shares are approximate.", "A shell's centre is the mean energy of the middle 80% of its filled states, over all its element's atoms, and its marks are the means around their 10% and 90% points. Its count includes its share of the bonds, so a formally empty shell has one too.", "Energies are from the valence-band top, and states are counted down to −17 eV. A shell may have gaps between its marks, so its centre is a mean and needn't be a level. Weight in a distant band can pull a mark far out, and the centre too.", "The shares of the highest filled and the lowest empty state are means over any states that are degenerate with them. Those within 0.3 eV can differ, since a flatter band nearby can outweigh that state.", "The rest of the states lies in shells that aren't named, such as most elements' outer s, or in no orbital, as between the atoms. Most metals' empty p shells aren't projected on, so their neighbours' counts and shares take in part of that weight.", "The empty d shells of Ba and Sr are projected on for the shares, and not for the counts.", "The d shells of Ba and Sr are wide enough to take in part of the neighbours' states, so their weight in the filled states can be too high.", "These states are calculated without spin–orbit coupling, which would split Ba 5p.", "The remaining notes are on the crystal's structure and ground state.", "The gap in r²SCAN+rVV10 is typically 20 to 30% too narrow, by our tests."], "structure": {"cell": {"a": 4.463, "b": 17.176, "c": 7.645}, "sites": [["Ba", "4a", 0, 0.2064, 0], ["Sr", "4a", 0, 0.0351, 0.3307], ["Mg", "4a", 0, 0.4073, 0.1768], ["As", "4a", 0, 0.442, 0.5344], ["P", "4a", 0, 0.1624, 0.5974]], "relaxed_in": "r²SCAN+rVV10", "starting_structure": "a calculated one from the Open Quantum Materials Database"}, "values": {"filled_shells": {"Ba 5p": {"electrons_per_atom": 6.0, "centre_eV": -13.09, "lower_mark_eV": -13.3, "upper_mark_eV": -12.6}, "As 4s": {"electrons_per_atom": 1.8, "centre_eV": -9.37, "lower_mark_eV": -9.7, "upper_mark_eV": -8.5}, "As 4p": {"electrons_per_atom": 5.0, "centre_eV": -1.24, "lower_mark_eV": -2.7, "upper_mark_eV": -0.5}, "P 3p": {"electrons_per_atom": 5.0, "centre_eV": -1.43, "lower_mark_eV": -2.8, "upper_mark_eV": -0.7}}, "shares_within_0.3_eV_of_the_valence_band_top_percent": {"As 4p": 63, "P 3p": 20, "Sr 4d": 7, "Ba 5d": 6, "the rest": 4}, "shares_within_0.3_eV_of_the_conduction_band_bottom_percent": {"Ba 5d": 55, "Sr 4d": 25, "P 3p": 3, "As 4p": 2, "the rest": 14}, "shares_of_the_highest_filled_state_percent": {"As 4p": 74, "P 3p": 13, "Sr 4d": 6, "Ba 5d": 4, "the rest": 3}, "shares_of_the_lowest_empty_state_percent": {"Ba 5d": 55, "Sr 4d": 28, "P 3p": 2, "the rest": 14}}, "ground_state": {"method": "r²SCAN+rVV10", "program": "our DFT code", "energy_above_hull_meV_per_atom": 0, "magnetic_order": "none"}, "notes_on_the_results": {"notes": ["The highest energy at which Ba 5p holds most of the states is −12.85 eV, and the next band begins 2.90 eV above that."]}, "run_times": {"this_property": ["Our DFT code, r²SCAN+rVV10 single point with density of states, 2 runs (10 atoms, 144 k-points, 1,352-point k-mesh for the density of states): 60 to 69 s each on 16 vCPUs (AMD EPYC).", "Of these, the runs added for the analysis of the shells (methods run: r²SCAN+rVV10) used 16 vCPU-minutes.", "Of these, the runs added for the analysis of the band edges (methods run: r²SCAN+rVV10) used 18 vCPU-minutes.", "A calculation may also rest on runs that weren't added for it."]}}